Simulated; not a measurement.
{"formula": "C7H10ClN", "space_group": "Pca2_1", "property": "refractive index and optical absorption", "method": {"name": "r²SCAN+rVV10 by independent particles, moved to HSE06's gap, without excitons, local fields, phonons or spin–orbit coupling", "program": "dft", "known_error": "In our tests on three crystals of molecules or rare-gas atoms the refractive index was 6 to 9% too high, partly because their relaxed cells are denser than the measured ones."}, "notes": ["Local fields, which are strong in a molecule or a molecular ion, would lower the index most along its bonds, and can halve the birefringence.", "The onsets rest on HSE06's gap, which is too narrow in such crystals, and leave out excitons, which lower a real edge and so take back much of that error, or reverse it. In our two tests, that gap lay 0.3 and 0.4 eV above the measured edge of absorption.", "Coordinates of k are in the reciprocal axes of the conventional cell.", "The remaining notes are on the crystal's structure and ground state.", "In a crystal of molecules, the gap in r²SCAN+rVV10 was typically 35 to 45% narrower than by G₀W₀ in our tests."], "values": {"refractive_index_at_long_wavelengths": 1.74, "electronic_permittivity": 3.02, "refractive_index_at_589_nm": 1.77, "refractive_index_at_589_nm_by_polarisation": {"along a": 1.85, "along b": 1.79, "along c": 1.68}, "birefringence_at_long_wavelengths": 0.149, "birefringence_at_589_nm": 0.166, "abbe_number": 29, "onset_of_direct_absorption_at_1_per_μm_eV": 5.28, "onset_above_band_gap_eV": 0.11, "onset_of_direct_absorption_at_10_per_μm_eV": 5.37, "direct_absorption_at_589_nm_per_μm": 0, "efficiency_of_an_ideal_solar_cell_0.5_μm_thick_by_direct_absorption_percent": 0.0}, "structure": {"cell": {"a": 15.394, "b": 5.353, "c": 8.511}, "sites": [["C", "4a", 0.1294, 0.199, 0], ["C", "4a", 0.1648, 0.8206, 0.1671], ["C", "4a", 0.1607, 0.8661, 0.6047], ["C", "4a", 0.1919, 0.0197, 0.0737], ["C", "4a", 0.19, 0.6659, 0.6938], ["C", "4a", 0.222, 0.6444, 0.2267], ["C", "4a", 0.219, 0.0403, 0.5461], ["H", "4a", 0.0358, 0.7743, 0.1009], ["H", "4a", 0.0505, 0.9554, 0.2633], ["H", "4a", 0.0602, 0.6408, 0.2734], ["H", "4a", 0.0751, 0.2467, 0.0769], ["H", "4a", 0.1024, 0.1179, 0.8925], ["H", "4a", 0.0919, 0.8861, 0.5799], ["H", "4a", 0.1442, 0.5297, 0.7379], ["H", "4a", 0.1624, 0.372, 0.9691], ["H", "4a", 0.1971, 0.4921, 0.2976], ["H", "4a", 0.1948, 0.1945, 0.4762], ["N", "4a", 0.0724, 0.7968, 0.2038], ["Cl", "4a", 0.0239, 0.2993, 0.3859]], "relaxed_in": "r²SCAN+rVV10", "starting_structure": "a measured one from the Crystallography Open Database"}, "ground_state": {"method": "r²SCAN+rVV10", "program": "dft", "energy_above_hull_meV_per_atom": 123, "magnetic_order": "none"}, "notes_on_the_results": {"notes": ["Every transition is moved up by 0.75 eV, which makes the least direct gap 5.28 eV, as in HSE06. The band gap in HSE06 is 5.16 eV, and without phonons nothing is absorbed between the two.", "The transition across r²SCAN+rVV10's least direct gap, at the zone-boundary point k = (0, 0.5, 0), is allowed: its Kane energy 2|p|²/m is 1.22 eV, as a mean over polarisations (0.00 along a, 3.2 along b and 0.44 along c). That is summed over the 2 transitions within about 0.03 eV of the lowest. Another strong transition lies only 0.08 eV higher, and isn't counted.", "Some polarisation reaches 1 per μm at 5.28 eV, and at 5.41 eV all of them do, a spread of 0.14 eV. By axis, it is first reached at 5.41 eV along a, 5.28 eV along b and 5.29 eV along c.", "Up to 12 eV, the mean ε₂, smoothed by 0.1 eV, has a peak of 7.7 at 6.0 eV."]}, "run_times": {"this_property": ["HSE06 single point with band energies (76 atoms, 8 k-points, bands at 5 k-points): 45 s on 16 vCPUs (AMD EPYC).", "r²SCAN+rVV10 single point with independent-particle optics (76 atoms, 24 k-points, 275 bands, k·p interpolation between the k-points): 69 s on 16 vCPUs (AMD EPYC).", "r²SCAN+rVV10 single point with independent-particle optics (76 atoms, 24 k-points, 1 k-point for the optics, 120 empty bands): 30 s on 16 vCPUs (AMD EPYC).", "Together these used 38 vCPU-minutes."]}}